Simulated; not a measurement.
{"property": "adsorption energy", "adsorbate": "EtSH", "adsorbate_name": "ethanethiol", "adsorbate_formula": "C2H6S", "surface": "bare β-Mo₂N(001)", "series": ["Adsorption of H2S and the thiols, RSH, on bare β-Mo₂N(001), changing the group R", "Adsorption of ethyl compounds, EtX, on bare β-Mo₂N(001), changing the head group X", "Adsorption of EtSH on the bare (100) faces of cubic nitrides and carbides, changing the compound"], "definition": "The energy of the slab with one adsorbate, less those of the relaxed clean slab and the free adsorbate, so that a negative one means binding. It has no zero-point, thermal or spin–orbit term.", "method": "Plane-wave PAW DFT, with a dipole correction and Gaussian smearing of 0.2 eV, extrapolated to none. r²SCAN+rVV10 relaxed the slabs at a cutoff of 570 eV with a shifted 2×2 mesh, and their energies are single points with a Γ-centred 3×3 mesh. rev-vdW-DF2 and vdW-DF2 each relaxed the lowest structure and its references again, with no search of its own (so a looser form may be lower in it) and with the slab scaled to its own lattice, at 510 eV (570 for vdW-DF2). The free adsorbate is in a box, at Γ with 0.01 eV of smearing, relaxed from a conformer that the learned potential OrbMol chose. The DFT code's cutoffs are the middle of a smooth edge, and its single points have its search for lower electronic states. The slab's runs have no spin, though r²SCAN+rVV10 would lower the clean one's free energy at this smearing by 0.04 eV by making it magnetic, which is probably an artefact.", "slab": "The slab was cut from the bulk crystal, with 4 atomic layers. The lowest 2 are held at the bulk's places. The best arrangements from annealing with the learned potential PET-MAD-S were at most 0.01 eV lower in DFT. Its cell has 64 Mo and 32 N, and one adsorbate on one side, which is 0.69 per nm².", "search": "The learned potential PET-MAD with D3 and another learned potential proposed poses from 240 starts and 48 further moves. DFT took a few steps in 13 trials, and went on to relax 6. The search was for the whole molecule, and didn't look for its reactions, whose products may lie much lower. Starts were put in contact, so a barrier may lie between the gas and a structure here.", "known_errors": "Against 5 measured energies of small molecules on RuO₂, IrO₂ and TiN, r²SCAN+rVV10 failed our check. It missed them by 0.47 eV on average (41% of their mean), mostly binding too strongly. The other methods' errors in the energies were 31% in rev-vdW-DF2, 17% in vdW-DF2 and 36% in RPBE. None of those adsorbates had S. Against the RPA on its own structures, on Cu, Ru, Mo and TiN, r²SCAN+rVV10 bound molecules more strongly by 0.42 eV on average (44%, in 38 cases), and atoms and radicals by 0.45 eV (12%, in 17). rev-vdW-DF2 did so by 21% and 13%. In 70 random cases, two searches that were at least as thorough as this one differed by over 0.05 eV in five (by up to 1.2 eV, or about 50%), and in a sixth only one of them found a minimum with the molecule whole. So a lower structure is missed in a few per cent or more. In 25 cases, 1.3 to 2 times the area moved the energy by 0.02 eV on average (1%), and 0.19 at most. On ten metallic faces two more held layers moved CO's and O's energies by 0.06 eV on average (2%), and by 0.13 at most.", "notes": ["The energies here count from a higher, metastable form."], "adsorption_energy_eV": {"r²SCAN+rVV10": -1.34, "rev-vdW-DF2": -1.23, "vdW-DF2": -0.89}, "agreement": "The 3 functionals agree on the sign. They span 0.45 eV, or 34% of r²SCAN+rVV10's value.", "lower_product_from_another_start": {"about": "So in r²SCAN+rVV10 the whole adsorbate is at best metastable. The barrier to this wasn't calculated and may be high, and other products may lie lower.", "binding": "It is split into C2H5S (bonded to the surface's Mo) and H (bonded to the surface's Mo). Within the adsorbate 1 S–H bond opened.", "energy_from_the_same_zero_eV": {"r²SCAN+rVV10": -2.96, "rev-vdW-DF2": -2.84, "vdW-DF2": -1.96}}, "log10_of_the_desorption_rate_per_s": {"about": "Only an estimate, which takes the binding energy for the barrier. Its prefactor of 1e16 per second is assumed, and could be off by two or three powers of ten. Each 0.1 eV of error in the energy is about another, and r²SCAN+rVV10 mostly binds too strongly, so the true rate is probably higher, and may lie outside the range. A reaction may come first.", "150 °C": {"r²SCAN+rVV10": 0, "range_over_the_functionals": [0, 5]}, "300 °C": {"r²SCAN+rVV10": 4, "range_over_the_functionals": [4, 8]}}, "in_r²SCAN+rVV10": {"geometry": {"about": "A bond here is a distance within 0.4 Å of the sum of two covalent radii, or 0.3 Å with H.", "binding": "Its S is bonded to 1 Mo of the surface.", "bonds_to_the_surface": {"adsorbate S (which had bonds to 1 C and 1 H) to surface Mo (which had 2 N among its neighbours)": {"ang": [2.52], "bond_index_ICOBI": [0.44]}}, "height_of_its_lowest_S_over_the_outermost_Mo_and_N_ang": 2.33, "its_most_changed_bonds_free_and_adsorbed_ang": {"S–C": [[1.822, 1.843]], "C–H": [[1.09, 1.107], [1.091, 1.092], [1.093, 1.092], [1.09, 1.091]]}, "angles_free_and_adsorbed_deg": {"at its bonded S": [[96.6], [94.7]]}, "largest_move_in_the_slab_but_for_H_ang": {"N": 0.08}, "shortest_distance_to_its_periodic_images_ang": 8.58}, "parts_of_the_energy_eV": {"straining_the_slab": 0.09, "straining_the_adsorbate": 0.05, "joining_the_two_in_those_shapes": -1.48}, "rVV10's_term_within_the_whole_eV": -0.4, "bader_charges_e": {"net_on_the_adsorbate's_atoms": -0.05, "at_its_closest_bonds_before_and_after": {"adsorbate S (which had bonds to 1 C and 1 H)": [0.0, -0.04], "surface Mo (which had 2 N among its neighbours)": [0.62, 0.73]}}, "dipole_of_the_free_adsorbate_debye": 1.72, "work_function_clean_and_covered_eV": [3.79, 3.24], "d_band_centre_of_the_clean_site_from_the_fermi_level_eV": {"Mo": -0.34}, "other_relaxed_structures": [{"binding": "Its S is bonded to 1 Mo of the surface.", "closest_bonds": ["adsorbate S (which had bonds to 1 C and 1 H) to surface Mo (which had 2 N among its neighbours), 2.53 Å"], "energy_from_the_same_zero_eV": -1.31}], "structure": {"about": "In Å, from the slab's nearest atom, with z along the outward normal.", "cell_ang": [[12.014, 0.0, 0.0], [0.0, 12.014, 0.0], [0.0, 0.0, 27.0]], "adsorbate": ["C -0.48 0.18 3.02", "C -1.86 0.59 3.48", "S -3.26 -0.06 2.48", "H 0.28 0.47 3.74", "H -0.40 -0.90 2.84", "H -0.24 0.74 2.10", "H -2.06 0.26 4.50", "H -1.99 1.67 3.45", "H -3.02 -1.36 2.77"], "nearest_atoms_of_the_slab": ["Mo 0.00 0.00 0.00", "Mo -3.02 -0.01 -0.03", "N 1.50 1.51 0.28", "N -1.50 -1.54 0.23", "N -4.56 1.53 0.23", "Mo -0.01 3.00 -0.10", "Mo -3.04 -3.06 -0.01", "Mo -0.02 -3.02 -0.10", "Mo -6.05 -0.02 -0.01", "Mo -3.00 3.01 0.00"]}}, "as_the_other_functionals_relaxed_it": {"rev-vdW-DF2": {"lattice_longer_by_percent": 0.3, "bond_from_its_S_to_Mo_ang": 2.52}, "vdW-DF2": {"lattice_longer_by_percent": 2.9, "bond_from_its_S_to_Mo_ang": 2.65}}, "orbital_levels_from_the_vacuum_eV": {"about": "An empty level within 1.2 eV of the vacuum is left out.", "r²SCAN+rVV10": {"free_adsorbate": {"highest_filled": -5.78}}}, "runs_below": "They are those on the slab with its adsorbate, and any that ran out of memory. The references' had like inputs, and are left out with their warnings. The first steps were stopped after six on purpose, which the DFT code can call a failure.", "run_times": ["relaxations with a learned potential, and not DFT (105 atoms): 15 s on one shared H100.", "search for poses with the learned potential PET-MAD-S 1.6.0 and D3 (105 atoms): 943 s on 16 vCPUs (Intel Xeon).", "r²SCAN+rVV10 first steps from several poses in the DFT code, 4 runs (105 atoms): 1,333 to 3,177 s each on 8 vCPUs (Intel Xeon).", "r²SCAN+rVV10 relaxation, 6 runs (105 atoms): 197 to 3,527 s each on 8 vCPUs (AMD EPYC, Intel Xeon).", "r²SCAN+rVV10 single point, 5 runs (105 atoms): 503 to 874 s each on 16 vCPUs (AMD EPYC, Intel Xeon).", "rev-vdW-DF2 relaxation, 2 runs (105 atoms): 677 to 1,345 s each on 8 vCPUs (AMD EPYC, Intel Xeon).", "rev-vdW-DF2 single point, 2 runs (105 atoms): 80 to 116 s each on 16 vCPUs (AMD EPYC).", "vdW-DF2 relaxation, 2 runs (105 atoms): 553 to 2,019 s each on 8 vCPUs (AMD EPYC, Intel Xeon).", "vdW-DF2 single point, 2 runs (105 atoms): 100 to 117 s each on 16 vCPUs (AMD EPYC)."]}